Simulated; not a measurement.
{"formula": "Hf3ZrO8", "space_group": "P-1", "property": "Bader charges", "method": {"name": "r²SCAN, with Bader's analysis of the density", "program": "our DFT code", "known_error": "In our tests on over 100 crystals, our DFT code's and VASP's mean charges of an element differed by 0.01 e in the median, and by about 0.3 e at most, in perchlorates, where our DFT code's match a calculation with all the electrons."}, "notes": ["Sites are numbered by element in the order of the structure's list, and are given only where an element's atoms differ by 0.05 e or more.", "A Bader charge is not an oxidation state: in a salt it's usually smaller, and in an alloy it also counts how the atoms share the space.", "Our own script averages the atoms' charges, and gives any maximum of the density on a bond between two like atoms of a non-metal or metalloid to those atoms.", "The values leave out spin–orbit coupling.", "The remaining notes are on the crystal's structure and ground state.", "The gap in r²SCAN is typically 20 to 30% too narrow, by our tests."], "structure": {"cell": {"a": 5.124, "b": 5.304, "c": 10.385, "alpha": 89.94, "beta": 89.92, "gamma": 80.54}, "sites": [["Hf", "2i", 0.2232, 0.2082, 0.4791], ["Hf", "2i", 0.2236, 0.2084, 0.9794], ["Hf", "2i", 0.2244, 0.7089, 0.7712], ["Zr", "2i", 0.224, 0.7088, 0.2711], ["O", "2i", 0.0497, 0.9791, 0.1281], ["O", "2i", 0.0504, 0.4769, 0.1206], ["O", "2i", 0.0526, 0.9777, 0.6284], ["O", "2i", 0.0536, 0.4797, 0.6207], ["O", "2i", 0.4289, 0.3458, 0.8335], ["O", "2i", 0.4303, 0.342, 0.3333], ["O", "2i", 0.4306, 0.844, 0.4175], ["O", "2i", 0.4314, 0.8451, 0.9164]], "relaxed_in": "r²SCAN", "starting_structure": "an ordered model of a disordered alloy, made by putting other elements into a structure from the Materials Project or the Crystallography Open Database and relaxing it with the learned potential PET-OMat"}, "values": {"mean_charges_e": {"Hf": 2.73, "Zr": 2.69, "O": -1.36}, "charges_of_unlike_sites_e": {"O1": -1.38, "O2": -1.39, "O3": -1.39, "O4": -1.38, "O5": -1.33, "O6": -1.33, "O7": -1.33, "O8": -1.34}, "mean_basin_volumes_Å3": {"Hf": 9.8, "Zr": 9.9, "O": 12.5}}, "ground_state": {"method": "r²SCAN", "program": "our DFT code", "energy_above_hull_meV_per_atom": 0, "magnetic_order": "none"}, "run_times": {"this_property": ["Our DFT code, r²SCAN single point with Bader charges (24 atoms, 144 k-points): 26 s on 16 vCPUs (AMD EPYC)."]}}